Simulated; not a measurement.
{"formula": "Ba2CaS3", "space_group": "P-3m1", "property": "band gap", "method": {"name": "HSE06, without phonons or spin–orbit coupling, but for the values that name the coupling", "program": "dft", "known_error": "In our tests on 150 semiconductors to which it gave 1 to 4 eV, HSE06 missed the measured gap by 0.3 eV on average, and was up to about 1 eV too narrow in ionic ones."}, "structure": {"cell": {"a": 4.341, "c": 10.723}, "sites": [["Ba", "2d", "1/3", "2/3", 0.3216], ["Ca", "1a", 0, 0, 0], ["S", "1b", 0, 0, 0.5], ["S", "2d", "1/3", "2/3", 0.8567]], "relaxed_in": "r²SCAN+rVV10", "starting_structure": "a calculated one from the Open Quantum Materials Database"}, "values": {"band_gap_eV": 3.02, "gap_type": "indirect", "valence_top_at": "Γ", "conduction_bottom_at": "M", "least_direct_gap_eV": 3.39, "least_direct_gap_at": "M", "band_gap_with_spin_orbit_eV": 3.0}, "ground_state": {"method": "r²SCAN+rVV10", "program": "dft", "energy_above_hull_meV_per_atom": 46, "band_gap_eV": 2.41, "magnetic_order": "none"}, "notes_on_the_results": {"notes": ["The gap with spin–orbit coupling is HSE06's, less the 0.02 eV that the coupling takes from the gap in r²SCAN on this structure."]}, "run_times": {"this_property": ["HSE06 single point with band energies (6 atoms, 81 k-points, bands at 3 k-points): 13 s on 16 vCPUs (AMD EPYC).", "r²SCAN single point, 2 runs (6 atoms): 3 s (81 k-points) and 8 s (243 k-points) on 4 vCPUs (AMD EPYC).", "r²SCAN single point with band energies, 2 runs (6 atoms, 81 k-points): 6 s (bands at 11 k-points) and 11 s (bands at 58 k-points) on 4 vCPUs (AMD EPYC).", "r²SCAN+SOC single point with band energies (6 atoms, 81 k-points, with a search for the band edges over many further k-points): 7 s on 16 vCPUs (AMD EPYC).", "Together these used 7.2 vCPU-minutes.", "Of these, the runs added for a study of the band edges with spin–orbit coupling (methods run: r²SCAN, r²SCAN+SOC) used 3.7 vCPU-minutes.", "A calculation may also rest on runs that weren't added for it."]}}